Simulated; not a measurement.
{"property": "adsorption energy", "adsorbate": "CO2", "adsorbate_name": "carbon dioxide", "adsorbate_formula": "CO2", "surface": "bare CoSi₂(111), ending in a Si–Co–Si trilayer", "series": ["Adsorption of oxidants on bare CoSi₂(111), ending in a Si–Co–Si trilayer, changing the oxidant", "Adsorption of CO2 on bare silicides and aluminides, changing the compound"], "definition": "The energy of the slab with one adsorbate, less those of the relaxed clean slab and the free adsorbate, so that a negative one means binding. It has no zero-point, thermal or spin–orbit term.", "method": "Plane-wave PAW DFT in our DFT code, with a dipole correction and Gaussian smearing of 0.2 eV, extrapolated to none. r²SCAN+rVV10 relaxed the slabs at a cutoff of 570 eV with a shifted 3×3 mesh. rev-vdW-DF2 and vdW-DF2 each relaxed the lowest structure and its references again, with no search of its own (so a looser form may be lower in it) and with the slab scaled to its own lattice, at 510 eV (570 for vdW-DF2). VASP 6.6.1 repeated the main single points at 600 eV, from two starts of the spins and with a free moment. Its slabs had real-space projectors, and each of their starts began with a rough run in RPBE. The free adsorbate is in a box, at Γ with 0.01 eV of smearing. Our DFT code's cutoffs are the middle of a smooth edge, and its single points have its search for lower electronic states. The slab's runs have no spin.", "slab": "The slab was cut from the bulk crystal, with 3 Si–Co–Si trilayers. The lowest is held at the bulk's places. Its cell has 54 Si and 27 Co, and one adsorbate on one side, which is 0.91 per nm².", "search": "The learned potential PET-MAD with D3 and another learned potential proposed poses from 208 starts and 24 further moves. DFT took a few steps in 10 trials, and went on to relax 2. The search was for the whole molecule, and didn't look for its reactions, whose products may lie much lower. Starts were put in contact, so a barrier may lie between the gas and a structure here.", "known_errors": "This sort of face wasn't checked against measurements. On others r²SCAN+rVV10 mostly bound small adsorbates too strongly, with mean errors of 23% for atoms, radicals and CO on bare metals, 31% for other molecules there and 41% on bare conducting compounds. Against the RPA on its own structures, on Cu, Ru, Mo and TiN, r²SCAN+rVV10 bound molecules more strongly by 0.42 eV on average (44%, in 38 cases), and atoms and radicals by 0.45 eV (12%, in 17). rev-vdW-DF2 did so by 21% and 13%. In 70 random cases, two searches that were at least as thorough as this one differed by over 0.05 eV in five (by up to 1.2 eV, or about 50%), and in a sixth only one of them found a minimum with the molecule whole. So a lower structure is missed in a few per cent or more. In 25 cases, 1.3 to 2 times the area moved the energy by 0.02 eV on average (1%), and 0.19 at most. On ten metallic faces two more held layers moved CO's and O's energies by 0.06 eV on average (2%), and by 0.13 at most.", "adsorption_energy_eV": {"r²SCAN+rVV10": -0.96, "rev-vdW-DF2": -0.68, "vdW-DF2": 0.21, "r²SCAN+rVV10 in VASP": -0.96}, "agreement": "The functionals disagree on the sign, which is negative only in r²SCAN+rVV10 and rev-vdW-DF2. They span 1.17 eV, or 122% of r²SCAN+rVV10's value.", "in_r²SCAN+rVV10": {"geometry": {"about": "A bond here is a distance within 0.4 Å of the sum of two covalent radii, or 0.3 Å with H.", "binding": "Its C is bonded to 1 Co of the surface; 2 of its O are each bonded to 1 Si of the surface.", "bonds_to_the_surface": {"adsorbate C (which had bonds to 2 O) to surface Co": {"ang": [1.85], "bond_index_ICOBI": [0.57]}, "adsorbate O (which had bonds to 1 C) to surface Si": {"ang": [1.8, 1.8], "bond_index_ICOBI": [0.51, 0.51]}}, "height_of_its_lowest_C_over_the_outermost_Si_ang": 1.08, "its_most_changed_bonds_free_and_adsorbed_ang": {"C–O": [[1.16, 1.305], [1.16, 1.305]]}, "angles_free_and_adsorbed_deg": {"at its bonded C": [[180.0], [119.5]]}, "largest_move_in_the_slab_but_for_H_ang": {"Si": 0.09}, "shortest_distance_to_its_periodic_images_ang": 9.0}, "parts_of_the_energy_eV": {"straining_the_slab": 0.11, "straining_the_adsorbate": 3.81, "joining_the_two_in_those_shapes": -4.88}, "rVV10's_term_within_the_whole_eV": -0.23, "bader_charges_e": {"net_on_the_adsorbate's_atoms": -1.46, "at_its_closest_bonds_before_and_after": {"adsorbate C (which had bonds to 2 O)": [2.34, 1.21], "surface Co": [-1.02, -0.89], "adsorbate O (which had bonds to 1 C)": [-1.17, -1.34], "surface Si": [0.41, 1.09]}}, "dipole_of_the_free_adsorbate_debye": 0.0, "work_function_clean_and_covered_eV": [5.33, 5.41], "d_band_centre_of_the_clean_site_from_the_fermi_level_eV": {"Co": -1.28}, "vibrations": {"about": "Harmonic and unscaled. The slab is fixed but for atoms bonded to the adsorbate (unless 6.5 or more times as heavy as their partner), so some modes are partly the slab's. The zero-point change is with all of it fixed. The adsorbed list has only modes with over 12% of their kinetic energy on the adsorbate. Modes against the surface are rough, and those under 100 cm⁻¹ aren't listed.", "free_per_cm": [2416, 1361, 668, 668], "adsorbed_per_cm": [1332, 1192, 778, 599, 529, 508, 384, 370, 194, 179, 172, 165, 135], "change_of_zero_point_energy_on_adsorption_eV": 0.01}, "other_relaxed_structures": [{"binding": "No atom of it is within bonding distance of the surface, and it has no ordinary hydrogen bond.", "energy_from_the_same_zero_eV": -0.18}], "structure": {"about": "In Å, from the slab's nearest atom, with z along the outward normal.", "cell_ang": [[11.259, 0.0, 0.0], [-5.629, 9.75, 0.0], [0.0, 0.0, 25.0]], "adsorbate": ["O 0.81 0.15 1.60", "C 1.94 0.50 1.05", "O 3.07 0.15 1.60"], "nearest_atoms_of_the_slab": ["Si 0.00 0.00 0.00", "Si 3.88 0.00 0.00", "Co 1.94 1.10 -0.70", "Si 1.94 -1.06 -1.47", "Si 1.94 3.29 -0.05", "Co 0.06 -2.14 -0.75", "Co 3.82 -2.14 -0.75", "Si 0.06 2.18 -1.46", "Si 3.83 2.18 -1.46", "Co -1.82 1.09 -0.69", "Co 5.70 1.09 -0.70"]}}, "as_the_other_functionals_relaxed_it": {"rev-vdW-DF2": {"lattice_longer_by_percent": 0.8, "bond_from_its_C_to_Co_ang": 1.86}, "vdW-DF2": {"lattice_longer_by_percent": 3.1, "bond_from_its_C_to_Co_ang": 1.91}}, "orbital_levels_from_the_vacuum_eV": {"about": "An empty level within 1.2 eV of the vacuum is left out.", "r²SCAN+rVV10": {"free_adsorbate": {"highest_filled": -9.39}}}, "runs_below": "They are those on the slab with its adsorbate, and any that ran out of memory. The references' had like inputs, and are left out with their warnings. The first steps were stopped after six on purpose, which our DFT code can call a failure.", "run_times": ["relaxations with a learned potential, and not DFT (84 atoms): 21 s on one shared H100.", "search for poses with the learned potential PET-MAD-S 1.6.0 and D3 (84 atoms): 667 s on 16 vCPUs (Intel Xeon).", "r²SCAN+rVV10 first steps from several poses in our DFT code, 3 runs (84 atoms): 871 to 4,630 s each on 8 vCPUs (AMD EPYC, Intel Xeon).", "r²SCAN+rVV10 relaxation in our DFT code (84 atoms): 100 s on 8 vCPUs (AMD EPYC).", "r²SCAN+rVV10 forces at displaced structures, for vibrations, in our DFT code (84 atoms): 6,480 s on 8 vCPUs (Intel Xeon).", "r²SCAN+rVV10 single point in our DFT code, 2 runs (84 atoms): 679 to 1,217 s each on 8 vCPUs (Intel Xeon).", "rev-vdW-DF2 relaxation in our DFT code (84 atoms): 190 s on 8 vCPUs (AMD EPYC).", "rev-vdW-DF2 single point in our DFT code (84 atoms): 76 s on 8 vCPUs (AMD EPYC).", "vdW-DF2 relaxation in our DFT code (84 atoms): 157 s on 8 vCPUs (AMD EPYC).", "vdW-DF2 single point in our DFT code (84 atoms): 111 s on 8 vCPUs (AMD EPYC)."]}